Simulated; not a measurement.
{"formula": "KBeAs", "space_group": "P-6m2", "property": "band gap under pressure", "method": {"name": "r²SCAN, from cells of slightly less and more volume with the shape and atoms relaxed, at 0 K", "program": "dft", "known_error": "In our tests of r²SCAN on nine mostly stiff crystals without moments, the gap's dE/d ln V was on average 1.0 eV from the measured one and its dE/dP 7 meV per GPa, though a soft crystal's error per GPa can be many times that."}, "notes": ["The remaining notes are on the crystal's structure and ground state.", "The gap in r²SCAN is typically 20 to 30% too narrow, by our tests."], "caution": "Some of these results are doubtful; see the notes after them.", "structure": {"cell": {"a": 3.873, "c": 5.231}, "sites": [["K", "1a", 0, 0, 0], ["Be", "1d", "1/3", "2/3", 0.5], ["As", "1f", "2/3", "1/3", 0.5]], "relaxed_in": "r²SCAN", "starting_structure": "a calculated one, made by putting other elements into a structure from the Materials Project or the Crystallography Open Database and relaxing it with the learned potential PET-OMat"}, "values": {"gap_slope_with_pressure_meV_per_GPa": -11.1, "gap_slope_with_log_volume_eV": 0.45, "least_direct_gap_slope_with_log_volume_eV": -3.28, "hydrostatic_bulk_modulus_GPa": 40.5}, "ground_state": {"method": "r²SCAN", "program": "dft", "energy_above_hull_meV_per_atom": 26, "band_gap_eV": 1.3, "magnetic_order": "none"}, "notes_on_the_results": {"notes": ["With 2% less and more volume (steps of 0.02 in ln V), and the shape and atoms relaxed, the pressure changes by +0.84 and −0.78 GPa, which is a bulk modulus of 40.5 GPa. Each 1% of volume changes a by 0.24% and c by 0.52%.", "The r²SCAN gap changes by −9 meV when squeezed and by +9 meV when stretched, so dE/d ln V is 0.45 eV and dE/dP is −11.1 meV per GPa.", "The least direct gap changes by +66 meV when squeezed and by −66 meV when stretched, so its dE/d ln V is −3.28 eV and its dE/dP is 81.1 meV per GPa.", "A slope of under 1 eV in the volume is within the method's error, so even its sign is unsure.", "The remaining notes are on the crystal's structure and ground state.", "The crystal lies 26 meV per atom above another structure of this formula, one from OQMD in space group Pnma."]}, "run_times": {"this_property": ["r²SCAN relaxation in a fixed cell, 5 runs (3 atoms, 700 k-points, 1 step): 6 to 8 s each on 4 vCPUs (Intel Xeon), summing to 36 s.", "r²SCAN single point with band energies, 3 runs (3 atoms, 180 k-points, bands at 50 k-points): 6 s each on 4 vCPUs (Intel Xeon), summing to 18 s.", "Together these used 3.6 vCPU-minutes."]}}